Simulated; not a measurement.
{"property": "core-level binding energies and their shifts (XPS)", "surface": "bare TiN(100)", "species": "SiMe3(NMe2) ((dimethylamino)trimethylsilane), adsorbed whole. Its N is bonded to 1 Ti of the surface.", "structure_from": "r²SCAN+rVV10 in our DFT code relaxed it, after a search with a learned potential. It's the lowest structure found in which the adsorbate stays whole, and its reactions, which may lead lower, weren't searched for. In that functional it lies at -1.21 eV from the clean slab and the free adsorbate.", "series": ["Core levels after adsorption of trimethylsilyl compounds, Me3SiX, on bare TiN(100), changing the group X", "Core levels after adsorption of SiMe3(NMe2) on the bare (100) faces of cubic nitrides and carbides, changing the compound", "Core levels after adsorption of SiMe3(NMe2) on the metals, nitrides and oxides that meet in selective deposition, changing the surface"], "slab": "The slab was cut from the bulk crystal, with 4 atomic layers. The lowest 2 are held at the bulk's places. Here its cell has 52 Ti, 53 N, Si, 5 C and 15 H in all, on 1.16 nm², which makes 0.86 of the added species per nm².", "definition": "A binding energy is the energy that takes one electron out of that atom's core shell, with the other electrons relaxed and the nuclei held, as in the main line of an X-ray photoelectron spectrum (XPS). It counts from the Fermi level. For a shift from a gas, the clean face's work function is added. A shift is this line less the other, so that a positive one is a higher binding energy. Its initial-state part is the change in the depth of the shell's Kohn–Sham level without a hole, and its final-state part is the rest, which is negative where the hole is better screened. Satellites, multiplets and vibrations are left out.", "method": "Plane-wave PAW DFT in VASP 6.6.1, in r²SCAN, RPBE and PBEsol, all on that one structure, with a cutoff of 450 eV, real-space projectors, Gaussian smearing of 0.15 eV, a Γ-centred 3×3 mesh, and the Coulomb kernel cut off across the vacuum. The PAW files are Ti_sv, N_GW, Si_GW, C and H. Each energy is the difference of two self-consistent total energies, with and without the hole (ΔSCF). The hole is spherical and has no spin, and the rest of the core is frozen. The runs have no spin. The electron goes to the Fermi level. Our own classical correction, for a charge and its mirror image with the calculated dipole, takes out the repulsion of the hole's periodic images. Charges are Bader's, from critic2, and count the hole's own. They're only a rough guide to a shift, since a hole makes its atom's basin swell, and the border between two atoms of one element moves easily. So a species' gain of Bader electrons overstates what the hole draws from the slab, most of all where its atom is bonded to the surface. A bond here is a distance within about 0.4 Å of the sum of two covalent radii.", "scale": "The calculation gives only differences, so each functional is made to match one measured line of each element, which no shift depends on: Si 2p3/2 at 107.1 eV in SiH4 gas (our estimate from the 107.3 eV that Ozaki et al., 2016 give for Si 2p, which we take for the doublet's centre); N 1s at 405.52 eV in NH3 gas (as given by Jana and Herbert, 2023); C 1s at 290.84 eV in CH4 gas (as given by Wang and Chong, 2025); Ti 2p3/2 at 453.8 eV from the Fermi level in titanium (as given by the X-Ray Data Booklet).", "known_errors": "Our lab check was on faces of metals, clean and with atoms or small molecules. r²SCAN missed 19 measured shifts of the substrate's own top atoms by 0.07 eV on average, or 20% of their mean size (RPBE by 0.06 eV and PBEsol by 0.06 eV), and by 0.1 at most, and had the right sign in 15 of the 15 of 0.2 eV or more. It missed 34 binding energies by 0.20 eV on average, or 0.05% (RPBE by 0.26 eV and PBEsol by 0.27 eV), and by 0.7 at most. In a change of those from one species or surface to another it missed by 0.29 eV, or 23% of the changes' mean size. That met our own marks. It had no case like this one, with such a species on this sort of substrate, so these values' errors may be larger. The scale of Ti is set in a metallic crystal, and carries over to other materials less well. On such scales r²SCAN's binding energies of gases were off from measurements by -0.1 to +0.1 eV for Sn, -1.2 to -0.3 eV for Ti, -1.1 to -0.3 eV for Cr, +0.3 to +0.4 eV for Fe and +0.2 to +0.9 eV for Co (at most 0.3%), and no other element was tested. A distance between such a line and another element's has that error too, and shifts between like compounds should be surer. On the molecules by which we chose the PAW files, r²SCAN's shifts differed on average from those of all-electron PySCF, whose whole core relaxes, by 0.18 eV for Si (7%; 6 molecules; 0.11 eV in the final-state part alone), 0.04 eV for N (1%; 8 molecules; 0.02 eV in the final-state part alone), 0.05 eV for C (1%; 10 molecules; 0.03 eV in the final-state part alone) and 0.09 eV for Ti (3%; 3 molecules; 0.10 eV in the final-state part alone). In tests on Al, Cu or Ru, a line moved by 0.02 eV on average and 0.07 at most with the holes twice as far apart, at the same coverage (6 holes, in PBEsol); by 0.01 eV on average and 0.02 at most with a finer k-mesh (6 holes, in PBEsol); by 0.04 eV on average and 0.14 at most with a cutoff of 600 eV and exact projectors (6 holes, in r²SCAN). At the top of a tall species the holes' distance moved one by 0.11 eV. No thicker slab of a metal was tested. No shift of a surface species from a free molecule was checked against measurements, and such a one also has the error of the face's vacuum level. The lines are for this coverage, and include the field of the species in the other cells. In three PBEsol tests outside metals, a quarter of the coverage moved a line by 0.14 to 0.37 eV, or 14 to 27% of the species' change to the vacuum level. A line also depends on its structure: bonds 0.02 Å shorter moved one molecule's Hf 4f by 0.22 eV.", "substrate": {"about": "Its own lines are of a hole in a supercell of 128 atoms of the bulk crystal, at the slab's calculated lattice. The scales' crystals have lattices of their own, so even a pure metal's line can differ a little from the one that sets its scale.", "binding_energy_eV": {"Ti 2p3/2": {"r²SCAN": 454.73, "RPBE": 454.75, "PBEsol": 454.76}, "N 1s": {"r²SCAN": 397.22, "RPBE": 397.22, "PBEsol": 397.43}}, "clean_face's_work_function_eV": {"r²SCAN": 2.71, "RPBE": 2.63, "PBEsol": 2.91}, "work_function_with_the_species_in_r²SCAN_eV": 2.05}, "lines": [{"line": "Si 2p3/2", "atom": "Si1", "which_is": "Si in SiMe3(NMe2), bonded to N and 3 C", "atoms_like_it_with_itself": 1, "bond_lengths_ang": {"N": [1.79], "C": [1.87, 1.87, 1.88]}, "height_over_the_clean_face's_outermost_heavy_atom_ang": 3.3, "doubt": "With a hole in every cell the work function is under 2 eV, so the species probably draws too many electrons. In one such test, putting the holes twice as far apart cut those by 30%, and the line by 0.11 eV.", "binding_energy_eV": {"r²SCAN": 102.58, "RPBE": 102.4, "PBEsol": 102.33}, "shifts": [{"from": "free SiMe3(NMe2)'s Si bonded to N and 3 C", "eV": {"r²SCAN": -0.57, "RPBE": -0.75, "PBEsol": -0.63}, "initial-state_part_in_r²SCAN_eV": 1.11, "final-state_part_in_r²SCAN_eV": -1.68}], "in_r²SCAN": {"bader_charge_without_and_with_the_hole_e": [2.84, 2.03], "species'_gain_of_bader_electrons_with_the_hole": 0.53, "correction_for_the_hole's_images_already_included_eV": -0.04}}, {"line": "N 1s", "atom": "N2", "which_is": "N in SiMe3(NMe2), bonded to 2 C and Si, and to Ti of the surface", "atoms_like_it_with_itself": 1, "bond_lengths_ang": {"C": [1.48, 1.48], "Si": [1.79], "surface Ti": [2.53]}, "height_over_the_clean_face's_outermost_heavy_atom_ang": 2.5, "doubt": "With a hole in every cell the work function is under 2 eV, so the species probably draws too many electrons. In one such test, putting the holes twice as far apart cut those by 30%, and the line by 0.11 eV.", "binding_energy_eV": {"r²SCAN": 400.62, "RPBE": 400.49, "PBEsol": 400.54}, "shifts": [{"from": "the substrate's own line", "eV": {"r²SCAN": 3.4, "RPBE": 3.27, "PBEsol": 3.11}, "initial-state_part_in_r²SCAN_eV": 1.66, "final-state_part_in_r²SCAN_eV": 1.74}, {"from": "free SiMe3(NMe2)'s N bonded to 2 C and Si", "eV": {"r²SCAN": -0.41, "RPBE": -0.58, "PBEsol": -0.44}, "initial-state_part_in_r²SCAN_eV": 1.56, "final-state_part_in_r²SCAN_eV": -1.97}], "in_r²SCAN": {"bader_charge_without_and_with_the_hole_e": [-1.47, -1.31], "species'_gain_of_bader_electrons_with_the_hole": 0.41, "correction_for_the_hole's_images_already_included_eV": -0.03}}, {"line": "C 1s", "atom": "C3", "which_is": "C in SiMe3(NMe2), bonded to 3 H and N", "atoms_like_it_with_itself": 2, "bond_lengths_ang": {"H": [1.09, 1.1, 1.1], "N": [1.48]}, "height_over_the_clean_face's_outermost_heavy_atom_ang": 2.8, "doubt": "With a hole in every cell the work function is under 2 eV, so the species probably draws too many electrons. In one such test, putting the holes twice as far apart cut those by 30%, and the line by 0.11 eV.", "binding_energy_eV": {"r²SCAN": 287.1, "RPBE": 286.94, "PBEsol": 286.87}, "shifts": [{"from": "free SiMe3(NMe2)'s C bonded to 3 H and N", "eV": {"r²SCAN": -1.36, "RPBE": -1.52, "PBEsol": -1.37}, "initial-state_part_in_r²SCAN_eV": 0.84, "final-state_part_in_r²SCAN_eV": -2.2}], "in_r²SCAN": {"bader_charge_without_and_with_the_hole_e": [0.28, -0.84], "species'_gain_of_bader_electrons_with_the_hole": 0.57, "correction_for_the_hole's_images_already_included_eV": -0.01}}, {"line": "C 1s", "atom": "C4", "which_is": "C in SiMe3(NMe2), bonded to 3 H and Si", "atoms_like_it_with_itself": 3, "bond_lengths_ang": {"H": [1.09, 1.09, 1.1], "Si": [1.87]}, "height_over_the_clean_face's_outermost_heavy_atom_ang": 2.9, "doubt": "With a hole in every cell the work function is under 2 eV, so the species probably draws too many electrons. In one such test, putting the holes twice as far apart cut those by 30%, and the line by 0.11 eV.", "binding_energy_eV": {"r²SCAN": 285.73, "RPBE": 285.61, "PBEsol": 285.56}, "shifts": [{"from": "free SiMe3(NMe2)'s C bonded to 3 H and Si", "eV": {"r²SCAN": -1.23, "RPBE": -1.42, "PBEsol": -1.27}, "initial-state_part_in_r²SCAN_eV": 0.9, "final-state_part_in_r²SCAN_eV": -2.13}], "in_r²SCAN": {"bader_charge_without_and_with_the_hole_e": [-0.78, -1.5], "species'_gain_of_bader_electrons_with_the_hole": 0.56, "range_of_the_like_atoms'_initial-state_shifts_from_this_one_eV": [-0.09, 0.0], "correction_for_the_hole's_images_already_included_eV": -0.01}}, {"line": "Ti 2p3/2", "atom": "Ti5", "which_is": "surface Ti bonded to 5 N, and to N of the species", "atoms_like_it_with_itself": 1, "bond_lengths_ang": {"N": [2.08, 2.11, 2.12, 2.12, 2.13], "species N": [2.53]}, "height_over_the_clean_face's_outermost_heavy_atom_ang": -0.1, "binding_energy_eV": {"r²SCAN": 454.9, "RPBE": 454.89, "PBEsol": 454.9}, "shifts": [{"from": "the substrate's own line", "eV": {"r²SCAN": 0.17, "RPBE": 0.13, "PBEsol": 0.14}, "initial-state_part_in_r²SCAN_eV": 0.27, "final-state_part_in_r²SCAN_eV": -0.1}], "in_r²SCAN": {"bader_charge_without_and_with_the_hole_e": [1.85, 1.47], "correction_for_the_hole's_images_already_included_eV": 0.0}}], "agreement_of_the_functionals": {"shifts_whose_sign_they_agree_on": 6, "shifts_whose_sign_they_disagree_on": 0, "their_mean_span": "0.17 eV, or 14% of the shifts' mean size"}, "clean_face's_top_atoms'_binding_energies_in_r²SCAN_eV": ["N bonded to 5 Ti, 0.0 Å deep: 396.83", "Ti bonded to 5 N, 0.2 Å deep: 454.80", "N bonded to 6 Ti, 2.2 Å deep: 397.44", "Ti bonded to 6 N, 2.2 Å deep: 454.55"], "structure": {"about": "In Å, with z along the outward normal. The atoms with lines are numbered, and the rest of the species and the slab's nearest atoms follow.", "cell_ang": [[10.77, 0.0, 0.0], [0.0, 10.77, 0.0], [0.0, 0.0, 23.0]], "atoms": ["Si1 0.00 0.00 0.00", "N2 1.55 0.31 -0.84", "C3 2.10 1.63 -0.47", "C4 -0.58 -1.73 -0.42", "Ti5 1.25 0.25 -3.35", "C -1.20 1.38 -0.43", "H -2.08 1.02 -0.96", "H -1.54 1.90 0.47", "H -0.71 2.14 -1.05", "H -0.69 -2.34 0.48", "H 0.17 -2.25 -1.04", "H -1.53 -1.74 -0.95", "C 0.28 0.06 1.86", "H 0.98 -0.70 2.20", "H -0.68 -0.13 2.36", "H 0.63 1.04 2.20", "C 2.57 -0.70 -0.47", "H 2.23 -1.70 -0.75", "H 2.80 -0.68 0.60", "H 3.50 -0.48 -1.01", "H 1.42 2.42 -0.74", "H 3.05 1.78 -1.01", "H 2.33 1.69 0.60", "N 1.24 0.24 -5.43", "N 3.32 0.66 -3.33", "N 0.82 2.33 -3.31", "N 1.65 -1.84 -3.31", "N -0.84 -0.17 -3.30", "Ti -1.26 1.90 -3.44", "Ti -0.43 -2.24 -3.44", "Ti 3.73 -1.42 -3.46", "Ti 2.89 2.74 -3.46", "N 7.44 1.49 -3.30", "N -2.50 -2.66 -3.30", "Ti 1.64 -1.81 -5.44", "Ti 3.29 0.66 -5.46", "Ti 0.82 2.30 -5.44", "Ti -0.82 -0.17 -5.44", "N -1.67 3.98 -3.30", "N -0.01 6.46 -3.29", "Ti -2.92 -0.59 -3.47", "N -4.98 -1.00 -3.29", "N 4.97 3.14 -3.29", "Ti 5.38 1.07 -3.46", "Ti 0.41 4.39 -3.46", "Ti 2.06 -3.90 -3.46"]}, "run_times": ["the ground state of a slab in VASP, in PBEsol and then RPBE and then r²SCAN (126 atoms): 2,413 s on 16 vCPUs (AMD EPYC).", "a core hole of a slab in VASP, in PBEsol and then RPBE and then r²SCAN, 5 runs (126 atoms): 2,899 to 5,130 s each on 16 vCPUs (AMD EPYC, Intel Xeon)."]}